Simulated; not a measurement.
{"formula": "FeTe2", "space_group": "Pnnm", "property": "point defect", "of": {"defect": "Te vacancy"}, "method": {"name": "HSE06 supercell at one k-point, with the atoms held where r²SCAN left them after a search in PBEsol, and corrected for its size", "program": "VASP 6.6.1, with our DFT code for the band gap and the permittivities, and pydefect 0.10.1 for the correction", "known_error": "Seven anion vacancies' levels were 0.5 eV from measured ones on average."}, "notes": ["Charges from +2 to −4 were calculated, in a supercell of 48 atoms whose images lie 10.5 Å apart. There, at one mean-value k-point, away from Γ, VASP relaxed 27 defect structures with PBEsol, and then, with r²SCAN, the best at each charge that the defect held. A relaxation stops, often at its first step in the second functional, once it is predicted to gain under 4 meV more in the first or 8 meV in the second, and that gain is counted. One that runs out of steps may have up to 50 meV left. The size correction (after Kumagai and Oba) uses a static permittivity of 21 to 32 by axis.", "Each charge's spin was chosen at a k-point that splits degenerate levels, and in PBEsol unless another came close there, so a higher one may be the true one.", "HSE06 may make the gap of a non-magnetic compound of Fe far too wide, as it does pyrite's by over 1 eV, so levels may lie nearer one edge or both than is given."], "caution": "Some of these results are doubtful; see the notes after them.", "values": {"host_band_gap_eV": 1.09}, "structure": {"cell": {"a": 5.246, "b": 6.246, "c": 3.88}, "sites": [["Fe", "2a", 0, 0, 0], ["Te", "4g", 0.2241, 0.363, 0]], "relaxed_in": "r²SCAN", "starting_structure": "a calculated one from the Materials Project"}, "ground_state": {"method": "r²SCAN", "program": "our DFT code", "energy_above_hull_meV_per_atom": 25, "magnetic_order": "none"}, "notes_on_the_results": {"notes": ["VASP then ran HSE06 on seven of the defect's structures and on the perfect cell, with the atoms held. Those are the states that were stable in r²SCAN or might become so, and the hybrid hasn't tested any other charge. The valence-band top is the perfect cell's highest level, moved by r²SCAN's step from its k-point to the true top, and the gap of 1.1 eV is HSE06's by our DFT code. These values leave out spin–orbit coupling, which narrows the ground state's gap by 0.02 eV.", "As the Fermi level rises through the gap, the defect's charge seems to go from +1 to −1, then −3. (+1/−1) isn't settled: at a charge of 0, a further hole may well be held like the one before it, but this method can't show by how much. Whatever that state's energy, the charges +1 and −1 cross 0.12 eV above the valence-band top and 0.97 eV below the conduction-band bottom, so the acceptor level is at least that deep. The charge of +1 may not be stable at all, since the state at a charge of 0 may lie lower. (−1/−3) isn't settled, and came out 0.99 eV above the valence-band top and 0.10 eV below the conduction-band bottom. It takes more than one electron at once (negative U), and there the charge −2 lies 0.19 eV higher.", "Counting from the valence-band top, the study from r²SCAN's energies, in the same gap, has (0/−1) not settled; (−1/−2) at 0.65 eV; (−2/−3) at 0.69 eV.", "At a charge of −1, with three unpaired electrons and 78% of the atoms' spin on two Fe, its 3 nearest Fe (at first 2.56 Å away) move about 0.1 Å outwards, and its nearest Te (at first 2.91 Å away) moves about 0.25 Å inwards. At a charge of +1, with one unpaired electron and 61% of the atoms' spin on one Fe, its 3 nearest Fe (at first 2.56 Å away) move about 0.15 Å outwards, and its nearest Te (at first 2.91 Å away) moves about 0.05 Å inwards. At a charge of −3, with three unpaired electrons and 69% of the atoms' spin on three Fe, its 3 nearest Fe (at first 2.56 Å away) move about 0.1 Å outwards, and its nearest Te (at first 2.91 Å away) moves about 0.25 Å inwards.", "At a charge of −4, HSE06 leaves a force of 1.0 eV/Å, net of any in the perfect cell, on an atom of a localised state that misses being stable by 0.37 eV, so that state might gain up to some tenths of an eV by relaxing.", "At a charge of −3 the host's own atoms have taken moments in the hybrid, which the runs without spin lack. That can make it far too stable, so these levels and energies can't be trusted. That near the conduction-band bottom, and at so high a charge, (−1/−3) may not lie in the gap at all, given the error of the correction for the cell's size.", "These further numbers aren't settled. By HSE06's own states, at +2, +1, 0, −1, −2, −3 and −4, (0/−1) lies 0.48 eV inside the valence band.", "The remaining notes are on the crystal's structure and ground state.", "In r²SCAN, a gap as narrow as this crystal's is often half the real one, or less."]}, "run_times": {"this_property": ["Our DFT code, r²SCAN single point (6 atoms, 72 k-points): 6 s on 4 vCPUs (AMD EPYC).", "Our DFT code, HSE06 single point with band energies (6 atoms, 175 k-points, bands at 8 k-points): 2.1 min on 16 vCPUs (AMD EPYC).", "Our DFT code, r²SCAN single point with band energies (6 atoms, 180 k-points, bands at 4 k-points): 8 s on 4 vCPUs (AMD EPYC).", "Our DFT code, r²SCAN DFPT Γ-point phonons, permittivity and Born charges with their ground state (6 atoms, 200 k-points, further k-points of its own for the field's response): 41 s on 16 vCPUs (AMD EPYC).", "pydefect, finite-size charge corrections, 38 runs: 2 to 3 s each on 4 vCPUs, summing to 90 s.", "Its runs, timed or not, include those on the perfect crystal, and the semilocal search for the defect's structures."]}}